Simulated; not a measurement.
{"material": "amorphous SiO₂/largely crystalline HfO₂ with an oxide layer of 50% La and 50% Mo", "family": "dipole layers between amorphous silica and largely crystalline hafnia", "design": {"dopant": "La", "codopant": "Mo", "share": 50}, "added_cations_1e14_per_cm2": {"La": 3.63, "Mo": 3.63}, "method": "Learned potentials made this structure. NEP89 quenched the two films, and PET-MAD relaxed them, and then, with every mass set to 25 u, melted the middle of the stack at 5000 K, held it at 3200 K for 4.5 ps, cooled it to 1400 K in 9 ps and then to 100 K, and relaxed it. r²SCAN at 500 eV (PAW, Γ point, dipole correction) then relaxed it for up to 12 steps, towards 0.12 eV/Å. Atoms tagged 0 stayed where the potentials put them, and those tagged 2 moved as one body. The undoped stacks' and crystalline oxides' values were calculated beforehand in the DFT code, with the same PAW files. A threshold shift is the vacuum step of a blank, which is the same stack with a layer of HfO₂, less this stack's.", "check_against_measurements": "This method missed its check: for six elements, differences between mean shifts were 0.32 V off, where 0.25 was allowed and predicting no change gives 0.44. That supports a large change's direction, and not its size. The other quantities are unchecked. No measured shift was compared for Mo.", "limits": "There is no silicon channel, gate metal or fixed charge, and the layer was put at the interface by hand. The potentials have no explicit long-range electrostatics. PET-MAD's energies favour large dipoles more than r²SCAN's do, so it probably exaggerates differences between layers. The slab's free faces can set its gap. The melt's height is fixed by an assumed volume for each oxide, which the added thickness mostly repeats.", "note": "This is one small glass. Its step scatters from glass to glass by 0.6 to 1.2 V, depending on the layer, so only the mean of many is a prediction. A state's shares are as the DFT code divides it among the atoms, and another division would give other shares.", "zero_of_the_shifts": "The blank only adds HfO₂ to HfO₂, which should shift nothing, yet its vacuum step lies 0.26 ± 0.05 V from that of the stack with no layer, for an unknown cause. So the zero of these shifts is unsure by about that much, and those from the blank were mostly more negative than the measured ones.", "threshold_shift_of_all_cells_V": {"mean": -0.446, "standard_error": 0.066, "cells": 127, "mean_from_the_stack_with_no_layer": -0.179}, "r2SCAN": {"vacuum_step_hafnia_less_silica_eV": 0.34, "slab_gap_eV": 2.775, "highest_filled_state_shares": {"O": 0.96, "Si": 0.0, "Hf": 0.04, "La": 0.0, "Mo": 0.0}, "lowest_empty_state_shares": {"O": 0.4, "Si": 0.0, "Hf": 0.01, "La": 0.03, "Mo": 0.56}, "threshold_shift_V": -2.131, "largest_force_left_eV_per_angstrom": 0.116, "dopants": {"La": {"effective_coordination_number": 5.6, "oxygen_bond_angstrom": 2.432, "share_of_its_oxygens_on_Si": 0.0, "share_of_its_oxygens_on_Hf": 0.52}, "Mo": {"effective_coordination_number": 4.05, "oxygen_bond_angstrom": 1.787, "share_of_its_oxygens_on_Si": 0.0, "share_of_its_oxygens_on_Hf": 0.35}}, "Si_O_Si_bridges": 48, "oxygens_on_one_Si": 0, "O_O_bonds": 0}, "structure_from_the_learned_potentials": {"cell_angstrom": [10.5, 10.5, 30.0], "elements": "O O Si O Si O Si O O O O Si O Si O O Si O O O O O O Si O O O O Si O O O Si Si Si O O Si O O Si O Si O O Si Si O O Si O Si Si O Si Si O O O O O O O O O O O Si O O Si Si Hf O O Hf O Hf Hf O O O O O O Hf O Hf O O O O O Hf Hf O Hf Hf O O Hf Hf O O Hf Hf Hf O O Hf O Hf O O O O O O Hf Hf O O O Hf O Hf O O O O O O O O O O O O Hf O O O Hf Hf La O La Mo O O La O O O O Mo O O Mo O O O O O O Mo O O La O", "tags": "11100011000100101010111111001111011110100100110001010000101110011011010122222211221222221121222212211121121121211122221212121121112111112112112111111111111111111111111111", "positions_angstrom": [[7.013, 2.654, 10.327], [3.508, 5.521, 9.856], [0.592, 6.206, 10.799], [10.055, 2.446, 8.891], [4.059, 4.326, 5.94], [10.076, 6.903, 7.732], [3.396, 6.135, 11.34], [7.928, 1.293, 12.322], [9.13, 8.247, 5.854], [6.52, 6.773, 7.695], [8.006, 0.011, 5.786], [4.376, 8.817, 10.524], [5.602, 4.932, 5.875], [1.937, 6.441, 5.633], [1.176, 7.272, 9.694], [5.473, 0.71, 6.523], [6.313, 5.391, 11.82], [7.048, 4.171, 7.927], [7.288, 6.662, 12.145], [9.766, 10.467, 7.639], [8.942, 0.37, 10.082], [5.613, 8.061, 9.857], [3.57, 9.51, 9.292], [3.009, 0.536, 9.237], [4.84, 3.411, 9.221], [9.839, 6.909, 11.539], [3.003, 5.303, 5.095], [2.064, 6.485, 7.258], [8.926, 0.146, 11.674], [6.801, 3.974, 12.534], [2.076, 3.383, 9.246], [4.692, 5.539, 12.216], [3.913, 1.186, 6.367], [8.389, 7.621, 11.336], [6.383, 3.814, 9.361], [4.77, 9.911, 11.673], [1.853, 5.836, 11.809], [9.46, 9.825, 6.149], [6.464, 5.191, 10.229], [7.665, 1.368, 7.98], [1.809, 9.397, 5.89], [8.079, 7.726, 9.734], [6.841, 5.403, 6.872], [6.835, 9.361, 7.899], [8.405, 9.128, 11.972], [0.57, 3.305, 9.85], [6.793, 7.977, 8.754], [0.389, 10.054, 5.365], [3.007, 0.001, 5.657], [4.169, 0.913, 11.755], [3.948, 2.685, 5.648], [3.452, 4.184, 8.958], [1.074, 7.456, 8.093], [0.328, 6.162, 5.328], [9.141, 1.09, 8.655], [9.542, 6.713, 6.206], [2.646, 0.99, 12.394], [3.537, 4.511, 7.421], [3.97, 1.371, 10.232], [5.287, 1.908, 12.401], [0.061, 4.826, 10.102], [3.166, 1.264, 7.812], [1.465, 8.93, 7.453], [0.714, 2.583, 11.305], [3.52, 7.73, 11.328], [2.218, 7.992, 5.128], [10.484, 0.268, 12.195], [6.81, 2.418, 11.938], [8.254, 5.712, 6.092], [1.556, 0.506, 9.995], [6.946, 0.243, 7.029], [1.237, 1.057, 11.52], [9.89, 8.779, 24.468], [2.887, 2.281, 22.899], [8.136, 4.685, 24.895], [8.139, 0.871, 23.38], [9.885, 2.284, 22.896], [4.638, 0.871, 23.383], [0.939, 6.899, 18.615], [1.163, 4.689, 18.893], [2.887, 7.529, 22.883], [1.138, 9.923, 24.9], [1.25, 8.448, 20.241], [8.142, 9.928, 24.901], [9.889, 5.002, 23.08], [6.389, 8.78, 24.472], [6.387, 10.256, 23.091], [1.14, 6.117, 23.363], [3.915, 0.643, 16.933], [8.424, 8.846, 20.665], [4.635, 9.927, 24.906], [1.156, 0.704, 21.098], [9.894, 7.53, 22.88], [2.889, 3.535, 24.481], [6.388, 3.538, 24.476], [8.136, 2.242, 24.852], [2.581, 4.61, 20.449], [9.887, 3.536, 24.478], [9.89, 10.256, 23.084], [8.911, 7.374, 14.61], [7.781, 1.84, 19.488], [6.232, 5.816, 17.035], [4.64, 2.24, 24.856], [8.095, 5.624, 21.307], [6.468, 9.845, 20.853], [1.138, 0.87, 23.378], [7.991, 7.48, 19.151], [1.242, 6.044, 21.277], [1.138, 7.481, 24.839], [10.146, 9.736, 20.238], [1.139, 4.679, 24.896], [3.013, 7.774, 20.752], [2.655, 2.67, 15.633], [9.914, 8.622, 18.457], [6.388, 5.003, 23.075], [8.141, 7.487, 24.834], [6.384, 2.282, 22.896], [2.89, 5.0, 23.082], [3.086, 0.802, 20.426], [8.139, 6.12, 23.361], [4.65, 6.879, 17.035], [4.64, 4.684, 24.897], [6.138, 8.131, 19.852], [2.888, 8.778, 24.471], [0.819, 2.497, 17.387], [9.974, 4.89, 20.792], [1.134, 2.236, 24.853], [3.041, 2.739, 19.842], [7.821, 2.045, 17.404], [9.725, 0.858, 19.18], [6.39, 7.533, 22.882], [6.545, 5.617, 14.779], [8.477, 5.298, 16.548], [0.982, 3.528, 21.125], [6.805, 5.7, 18.978], [1.984, 0.737, 18.643], [4.642, 7.486, 24.834], [7.973, 0.782, 21.236], [6.306, 4.919, 20.729], [2.888, 10.254, 23.087], [9.652, 6.279, 19.387], [4.86, 0.681, 21.33], [4.639, 6.119, 23.361], [0.637, 2.347, 19.412], [4.698, 3.769, 14.8], [2.884, 6.45, 19.321], [5.134, 9.066, 17.671], [8.378, 5.72, 14.848], [9.069, 0.492, 15.3], [0.47, 6.49, 16.753], [10.157, 8.857, 16.039], [9.29, 3.318, 19.73], [6.532, 0.237, 19.098], [4.45, 5.698, 21.194], [6.75, 2.306, 14.737], [7.542, 1.186, 15.859], [7.314, 7.746, 17.327], [1.382, 0.097, 15.832], [2.784, 7.439, 15.691], [2.282, 8.201, 17.301], [6.505, 10.313, 16.099], [4.052, 8.405, 15.061], [3.78, 9.379, 19.946], [6.4, 3.134, 20.105], [5.393, 4.068, 16.747], [2.276, 1.242, 16.764], [2.87, 5.593, 15.324], [1.422, 7.954, 14.689], [0.854, 4.386, 16.066], [9.571, 4.627, 14.158]]}, "structure_after_r2SCAN": {"cell_angstrom": [10.5, 10.5, 30.0], "elements": "O O Si O Si O Si O O O O Si O Si O O Si O O O O O O Si O O O O Si O O O Si Si Si O O Si O O Si O Si O O Si Si O O Si O Si Si O Si Si O O O O O O O O O O O Si O O Si Si Hf O O Hf O Hf Hf O O O O O O Hf O Hf O O O O O Hf Hf O Hf Hf O O Hf Hf O O Hf Hf Hf O O Hf O Hf O O O O O O Hf Hf O O O Hf O Hf O O O O O O O O O O O O Hf O O O Hf Hf La O La Mo O O La O O O O Mo O O Mo O O O O O O Mo O O La O", "tags": "11100011000100101010111111001111011110100100110001010000101110011011010122222211221222221121222212211121121121211122221212121121112111112112112111111111111111111111111111", "positions_angstrom": [[7.021, 2.689, 10.343], [3.499, 5.556, 9.836], [0.587, 6.217, 10.795], [10.055, 2.446, 8.891], [4.059, 4.326, 5.94], [10.076, 6.903, 7.732], [3.394, 6.172, 11.325], [7.964, 1.335, 12.3], [9.13, 8.247, 5.854], [6.52, 6.773, 7.695], [8.006, 0.011, 5.786], [4.388, 8.839, 10.519], [5.602, 4.932, 5.875], [1.937, 6.441, 5.633], [1.175, 7.28, 9.686], [5.473, 0.71, 6.523], [6.319, 5.445, 11.794], [7.048, 4.171, 7.927], [7.283, 6.721, 12.106], [9.766, 10.467, 7.639], [8.95, 0.372, 10.074], [5.611, 8.06, 9.851], [3.592, 9.534, 9.282], [3.022, 0.554, 9.248], [4.839, 3.436, 9.233], [9.839, 6.936, 11.519], [3.003, 5.303, 5.095], [2.064, 6.485, 7.258], [8.941, 0.173, 11.671], [6.803, 4.04, 12.508], [2.074, 3.401, 9.238], [4.702, 5.59, 12.182], [3.913, 1.186, 6.367], [8.396, 7.66, 11.318], [6.386, 3.836, 9.374], [4.799, 9.939, 11.649], [1.855, 5.852, 11.79], [9.46, 9.825, 6.149], [6.468, 5.232, 10.203], [7.665, 1.368, 7.98], [1.809, 9.397, 5.89], [8.092, 7.754, 9.712], [6.841, 5.403, 6.872], [6.835, 9.361, 7.899], [8.403, 9.162, 11.951], [0.569, 3.314, 9.85], [6.793, 7.977, 8.754], [0.389, 10.054, 5.365], [3.007, 0.001, 5.657], [4.194, 0.939, 11.759], [3.948, 2.685, 5.648], [3.451, 4.203, 8.965], [1.074, 7.456, 8.093], [0.328, 6.162, 5.328], [9.141, 1.09, 8.655], [9.542, 6.713, 6.206], [2.666, 1.007, 12.383], [3.537, 4.511, 7.421], [3.983, 1.395, 10.233], [5.31, 1.938, 12.392], [0.058, 4.837, 10.094], [3.166, 1.264, 7.812], [1.465, 8.93, 7.453], [0.73, 2.598, 11.304], [3.504, 7.765, 11.309], [2.218, 7.992, 5.128], [10.5, 0.277, 12.18], [6.834, 2.464, 11.969], [8.254, 5.712, 6.092], [1.567, 0.529, 9.992], [6.946, 0.243, 7.029], [1.255, 1.072, 11.524], [10.108, 8.882, 24.381], [3.105, 2.385, 22.812], [8.354, 4.789, 24.808], [8.357, 0.974, 23.293], [10.103, 2.387, 22.809], [4.856, 0.974, 23.296], [1.091, 7.082, 18.518], [1.347, 4.904, 18.784], [3.105, 7.632, 22.796], [1.356, 10.026, 24.813], [1.37, 8.592, 20.168], [8.36, 10.031, 24.814], [10.107, 5.105, 22.993], [6.607, 8.883, 24.385], [6.605, 10.359, 23.004], [1.358, 6.22, 23.276], [4.087, 0.86, 16.8], [8.612, 8.98, 20.582], [4.853, 10.03, 24.818], [1.36, 0.83, 21.004], [10.112, 7.633, 22.793], [3.107, 3.638, 24.394], [6.606, 3.641, 24.389], [8.354, 2.345, 24.765], [2.791, 4.788, 20.309], [10.105, 3.639, 24.391], [10.108, 10.359, 22.997], [9.006, 7.534, 14.562], [8.01, 1.993, 19.375], [6.326, 6.014, 17.002], [4.858, 2.343, 24.769], [8.3, 5.757, 21.217], [6.699, 10.026, 20.778], [1.357, 0.974, 23.291], [8.151, 7.643, 19.074], [1.466, 6.194, 21.186], [1.356, 7.584, 24.752], [10.314, 9.907, 20.154], [1.357, 4.783, 24.809], [3.149, 7.959, 20.671], [2.779, 2.851, 15.484], [10.066, 8.785, 18.354], [6.606, 5.106, 22.988], [8.359, 7.59, 24.747], [6.602, 2.385, 22.809], [3.108, 5.103, 22.995], [3.274, 0.981, 20.33], [8.357, 6.223, 23.274], [4.756, 7.09, 16.954], [4.858, 4.787, 24.81], [6.288, 8.34, 19.782], [3.106, 8.881, 24.384], [1.004, 2.695, 17.279], [10.18, 5.053, 20.694], [1.352, 2.34, 24.766], [3.22, 2.909, 19.703], [8.032, 2.21, 17.28], [9.938, 1.02, 19.07], [6.608, 7.636, 22.795], [6.645, 5.765, 14.752], [8.578, 5.506, 16.546], [1.198, 3.694, 21.001], [6.936, 5.888, 18.93], [2.164, 0.915, 18.521], [4.86, 7.589, 24.747], [8.225, 0.93, 21.133], [6.513, 5.034, 20.669], [3.106, 10.357, 23.0], [9.825, 6.454, 19.312], [5.043, 0.775, 21.234], [4.857, 6.222, 23.274], [0.842, 2.52, 19.301], [4.84, 3.881, 14.809], [3.064, 6.674, 19.224], [5.273, 9.268, 17.628], [8.48, 5.887, 14.841], [9.171, 0.568, 15.174], [0.589, 6.659, 16.652], [10.38, 9.001, 15.95], [9.503, 3.488, 19.623], [6.741, 0.416, 19.014], [4.647, 5.781, 21.088], [6.928, 2.47, 14.605], [7.694, 1.343, 15.754], [7.408, 7.925, 17.272], [1.542, 0.282, 15.717], [2.971, 7.616, 15.567], [2.384, 8.391, 17.143], [6.603, 10.536, 16.038], [4.224, 8.594, 14.926], [3.848, 9.559, 19.785], [6.633, 3.271, 20.014], [5.484, 4.258, 16.762], [2.438, 1.425, 16.654], [3.066, 5.767, 15.216], [1.601, 8.079, 14.539], [1.023, 4.575, 15.956], [9.652, 4.769, 14.144]]}, "run_times": ["melt and quench of 2 cells with the learned potential PET-MAD, 64 runs (170 atoms): 2,538 to 6,444 s each on 4 vCPUs (AMD EPYC, Intel Xeon).", "r²SCAN relaxation, 128 runs (170 atoms): 143 to 1,009 s each on 16 vCPUs (AMD EPYC, Intel Xeon).", "HSE06 single point, 4 runs (170 atoms): 505 to 1,265 s each on 16 vCPUs (AMD EPYC, Intel Xeon)."]}